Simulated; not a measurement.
{"step": "SiCl* → Cl* + Si*", "face": "NbSi₂(10-12)", "about": "Part of a network of reactions for the thermal atomic layer deposition of NbSi2 on itself. The slab was cut from the crystal at rev-vdW-DF2's lattice (a = 4.810, c = 6.607 Å), and is 7.6 Å thick, with its lowest 52% of atoms held and Si outermost. In rev-vdW-DF2 it had the lowest surface energy, by only 1 to 3%, of 24 endings of 6 low-index faces that aren't polar, each in its smallest cell, at chemical potentials midway between those of the film's equilibria with its two neighbouring solids. In rev-vdW-DF2's tests of this slab with Cl, CO and an adatom, a finer k-mesh than the energies' moved an energy of adsorption by up to 0.006 eV (0.5%), a wider cell (where the site was the same) by 0.01 eV (1.0%), and more held layers by 0.03 eV (2.5%), where the percentages are of those energies' mean size.", "method": "Plane-wave PAW DFT in our DFT code. rev-vdW-DF2 made the structures and vibrations, from starts that learned potentials proposed, and r²SCAN+rVV10, optB88-vdW and RPBE are single points on those structures. optB88-vdW is close kin to rev-vdW-DF2, so their agreement shows little, and RPBE has no dispersion, so it binds large fragments too weakly. A star marks what is adsorbed. Each fragment is alone in its cell on a clean face, where a film that grows is crowded and rough. Energies are electronic, with no zero-point energy unless they say so. The slab is Nb27Si60, with its lowest 45 atoms held, in a cell of 1.53 nm² by 22.5 Å, with a dipole correction. Its k-mesh is 2×2 shifted for structures and 3×3 shifted for energies, which are extrapolated from a Gaussian smearing of 0.2 eV. Each energy had a search for lower electronic states. rev-vdW-DF2's also tested for a magnet, and the other methods have spin only where it found one. Wavenumbers are with the slab held still, so by the reduced mass the stretch of a bond to one of its atoms is too low, by up to about half where that atom is much the lighter. Reactants and products are each at their lowest found, and apart, from runs that aren't among those timed here. Atoms count as bonded within 1.22 times the sum of their covalent radii plus 0.1 Å, and hollows of different stacking aren't told apart.", "search": "The learned potential PET-MAD began 18 scans and 40 guesses with the bonds half made, and refined the lowest, which it also tried at 24 other places. Another learned potential climbed from 32 copies of the lowest tops. DFT tried 4 of the lowest paths, and a lower one may exist. Moves between sites and conformers are taken to be faster than the step. One calculator jumped between all these structures, which is the likely cause of any warning on its trajectory's energy.", "known_errors": ["Against 15 barriers of small molecules on Ru, Rh, Ir and NiAl, derived from measurements (three are those of functionals that match molecular beams, one of them RPBE), the mean absolute error was 0.41 eV (46% of the mean size) in rev-vdW-DF2, 0.50 (55%) in r²SCAN+rVV10, 0.35 (39%) in optB88-vdW and 0.16 (18%) in RPBE. On average rev-vdW-DF2 put the 7 from the gas 0.56 eV (77%) too low, the 5 splittings on the surface 0.29 eV (31%) too low and the 3 recombinations 0.28 eV (22%) too high. In rev-vdW-DF2, 29 differences between them of over 0.2 eV (0.87 on average) were 58% off, and 86% had the right sign. So rev-vdW-DF2 missed our pass mark (0.2 eV and 25%, with differences under 50% off and 85% right in sign). RPBE met it. Trends between faces are barely tested. No measured case had a halogen, a precursor or a large ligand, or was on Mo or a silicide.", "A random 162 steps were searched again on PET-MAD alone, about three times as hard and from another seed. In rev-vdW-DF2 its top was over 0.1 eV lower (about 14% of a typical barrier) in 24, and that much higher in 11. Only 10 of the lower ones were converged saddles that lead to the products, and those were at most 0.5 eV lower.", "As a test of the program alone, VASP made r²SCAN+rVV10 single points on the same structures for 1099 steps of smaller fragments without spin. Its barriers differed from our DFT code's by a mean 0.004 eV (0.6% of their mean size), and by at most 0.03."], "outcome": "The top is a saddle that was converged on DFT's forces, with a negative curvature along its mode. DFT relaxations from its two sides gave the structures before and after it. Those could stop at 0.05 eV/Å, so either may be a shelf and no true minimum.", "top_above_the_reactants_eV": {"rev-vdW-DF2": 0.69, "r²SCAN+rVV10": 0.89, "optB88-vdW": 0.71, "RPBE": 0.83, "range": "0.20 eV, 26% of their mean size (0.20 eV without RPBE)"}, "reaction_energy_eV": {"rev-vdW-DF2": -0.1, "r²SCAN+rVV10": -0.1, "optB88-vdW": -0.16, "RPBE": 0.0, "range": "0.16 eV, of values near zero (0.06 eV without RPBE)", "signs": "too near zero to tell"}, "rates": {"about": "By transition-state theory, at kT/h over the highest in free energy of the top and the two sides, with no tunnelling, diffusion or count of equivalent paths. Where two fragments meet, a constant is per site, and is to be multiplied by both coverages. The adsorbate's atoms vibrate harmonically on a rigid slab, with imaginary modes and those under 50 cm⁻¹ raised to that, which understates the entropy of what is loosely bound.", "°C": [200, 300, 400], "forward": {"rev-vdW-DF2_zero_point_change_to_the_top_eV": -0.02, "rev-vdW-DF2_prefactor_over_the_top_at_300_°C_per_s": "2.7e+12", "log10_rate_constant_per_s": {"rev-vdW-DF2": [5.3, 6.6, 7.5], "r²SCAN+rVV10": [3.1, 4.8, 5.9], "optB88-vdW": [5.1, 6.4, 7.3], "RPBE": [3.8, 5.3, 6.4], "range": [2.2, 1.8, 1.6], "range_without_RPBE": [2.2, 1.8, 1.6]}}, "backward": {"rev-vdW-DF2_zero_point_change_to_the_top_eV": -0.02, "rev-vdW-DF2_prefactor_over_the_top_at_300_°C_per_s": "7.0e+12", "log10_rate_constant_per_s": {"rev-vdW-DF2": [4.6, 6.1, 7.1], "r²SCAN+rVV10": [2.4, 4.2, 5.6], "optB88-vdW": [3.8, 5.4, 6.5], "RPBE": [4.2, 5.8, 6.8], "range": [2.2, 1.9, 1.5], "range_without_RPBE": [2.2, 1.9, 1.5]}}}, "in_rev-vdW-DF2": {"apart": {"SiCl*": "Si to 2 Nb and 2 Si", "Cl*": "Cl to 1 Nb and 1 Si", "Si*": "Si to 1 Nb and 3 Si"}, "along_the_path": {"before": {"eV_against_the_top_on_the_structures_mesh": -0.07, "parting_Si1–Cl2_Å": 2.27, "bonded": "Si to 2 Nb and 3 Si; Cl to 1 Nb"}, "top": {"eV_against_the_top_on_the_structures_mesh": 0.0, "parting_Si1–Cl2_Å": 2.62, "bonded": "Si to 2 Nb and 3 Si; Cl to 1 Nb and 1 Si"}, "after": {"eV_against_the_top_on_the_structures_mesh": -0.38, "parting_Si1–Cl2_Å": 3.74, "bonded": "Si to 3 Nb and 3 Si; Cl to 1 Nb and 1 Si"}}, "at_the_top": {"bonds_to_the_slab_Å": {"Si1–Si(s)": [2.45, 2.48, 2.81], "Si1–Nb(s)": [2.67, 2.69], "Cl2–Nb(s)": [2.65], "Cl2–Si(s)": [2.67]}, "own_bonds_Å": {"Si1–Cl2": 2.62}, "bader_charge_e": -0.55, "bader_charges_e": {"Si1": 0.05, "Cl2": -0.6}, "work_function_eV": {"clean": 4.98, "with_it": 4.96}, "d_band_centre_of_the_bonded_atoms_when_clean_eV": 0.62, "largest_move_of_a_slab_atom_Å": 0.21, "wavenumbers_cm-1": "72i 104 152 188 213 257", "structure_Å": "Si1 0.00 0.00 0.78; Cl2 2.36 -0.39 1.86; Si(s) -0.32 -0.65 -1.94; Nb(s) 0.52 1.82 -1.13; Nb(s) 1.96 -1.08 -0.67; Si(s) -2.03 0.79 -0.40; Si(s) -0.42 -2.29 0.01; Si(s) 2.84 1.52 0.05"}}, "run_times": ["a search for a fragment's poses with the learned potential PET-MAD (89 atoms): 187 s on 16 vCPUs (AMD EPYC).", "a search for a step's saddles with the learned potential PET-MAD (89 atoms): 518 s on 16 vCPUs (AMD EPYC).", "rev-vdW-DF2 search for a saddle and its ends in our DFT code, with the learned potential PET-MAD choosing the steps, 2 runs (89 atoms): 436 to 878 s each on 16 vCPUs (AMD EPYC).", "rev-vdW-DF2 relaxation of a slab in our DFT code (87 atoms): 33 s on 16 vCPUs (AMD EPYC).", "rev-vdW-DF2 single point on a slab in our DFT code, with a search for lower electronic states, 3 runs (87 to 89 atoms): 16 to 255 s each on 16 vCPUs (AMD EPYC).", "r²SCAN+rVV10 single point on a slab in our DFT code, with a search for lower electronic states, 2 runs (87 to 89 atoms): 126 to 171 s each on 16 vCPUs (AMD EPYC).", "optB88-vdW single point on a slab in our DFT code, with a search for lower electronic states, 2 runs (87 to 89 atoms): 36 to 59 s each on 16 vCPUs (AMD EPYC).", "RPBE single point on a slab in our DFT code, with a search for lower electronic states, 2 runs (87 to 89 atoms): 31 to 48 s each on 16 vCPUs (AMD EPYC).", "searches for saddles and their ends with a learned potential, and not DFT (89 atoms): 16 s on one shared H100.", "rev-vdW-DF2 force constants of an adsorbate by finite differences in our DFT code (89 atoms): 199 s on 16 vCPUs (AMD EPYC)."]}